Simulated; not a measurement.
{"material": "amorphous Al₀.₇Ga₀.₃O₁.₅ on monolayer WSe₂", "family": "amorphous insulators on monolayer channels", "design": {"channel": "WSe2", "host": "Al", "guest": "Ga", "share": 0.3, "nitrogen": 0}, "what": "one periodic stack of amorphous Al₀.₇Ga₀.₃O₁.₅ and monolayer WSe₂, with two interfaces", "formula": "Al42Ga18W12H8O94Se24", "method": "A stack is periodic, with one perfect trigonal prismatic sheet of 12 formula units between the two faces of a film of the insulator. The film was melted and quenched alone by the learned potential PET-MAD, with every mass set to 25 u, and four hydrogens on each face, which extra anions balance (two H₂O in an oxide). Restraints kept it within 21 Å, the anions apart, and each hydrogen on an anion near its face. That potential, with D3's dispersion, laid the sheet on the film and set the stack's height. Then r²SCAN+rVV10 relaxed its atoms for up to about eight steps at Γ, and r²SCAN at one other k-point lined up the sheet and the film's middle by the potentials at their atoms. The insulator's edges are medians over 6 cells of the glass alone, which PET-MAD quenched and r²SCAN relaxed. They are from PBE0 with 1/ε∞ of exact exchange, in one snapshot of PET-MAD's zero-point and 300 K vibrations. The sheet is cut from the 2H crystal, as r²SCAN+rVV10 relaxes that. Its edges are the free sheet's in HSE06, each moved as spin–orbit coupling moves r²SCAN's. The code is our DFT code, but for the crystal, the spin–orbit shifts and the glass's ε∞, which are VASP's.", "check_against_measurements": {"summary": "This method failed its check, against 20 barriers for holes by photoemission on MoS₂ and WS₂ of one or more layers. A change of insulator was 1.31 eV off (root mean square), where 0.5 was allowed and predicting no change gives 1.28. The values were 1.0 eV off, and the worst, one each of TiO₂ and ZnO, 2.5 eV. Three changes of channel on silica were 0.95 eV off, against 0.57. Six conduction edges by internal photoemission were from 0.4 eV too low to 1.4 eV too high. These figures are from before hydrogen was tethered to the anions in the melt. The channel's gap, which the barrier for electrons subtracts, is unchecked, as are the density, the permittivity and the bonds.", "properties": {}}, "caveats": ["The barriers rest on the dipoles of the film's faces, which the potential and the assumed amount of hydrogen set, and the standard errors leave that out. The potential feels no long-range field, and nothing keeps a film unpolarised. So a stack's barriers are for the film's middle, between faces whose own can differ by 2 eV. An insulator that is grown on a sheet may meet it quite differently, and its screening of the sheet's gap isn't included.", "A stack has a gap if r²SCAN gives it over 0.3 eV at its one k-point. The others are averaged in, and the mean is unsound if they are the majority.", "By our own rule, a cell is partly crystallised if its cations' strongest Bragg peak is over half a perfect crystal's. Glassy ones have 0.15 to 0.4 of it, and some lie between.", "The hybrid's gaps of these glasses can miss those of real films by about 2 eV either way. Silica's is 9.9 eV against a measured 8.9 (Afanas'ev and Stesmans, 2000).", "The quick quench leaves defects in some films, such as molecules of water, or silicon with under four anions."], "this_stack": {"electron_barrier_ev": -0.005, "hole_barrier_ev": 4.452, "r2scan_gap_at_one_k_point_ev": 1.931}, "mean_of_all_stacks": {"electron_barrier_ev": 0.31, "hole_barrier_ev": 4.136, "percent_with_a_gap": 100.0}, "partly_crystallised": false, "strongest_bragg_peak_of_the_cations": 0.273, "closest_pair_across_without_hydrogen": {"atoms": "Se–O", "angstrom": 3.04}, "hydrogens_on_no_anion": 0, "oxygens_with_two_or_more_hydrogens": 0, "quench_ps": 14.7, "structure_from_learned_potential": {"lattice_angstrom": [[11.424, 0.0, 0.0], [-5.712, 9.894, 0.0], [0.0, 0.0, 25.236]], "sites_fractional": [["W", 0.1689, 0.6615, 0.0675], ["Se", 0.8359, 0.3285, 0.0015], ["Se", 0.8351, 0.3284, 0.1339], ["W", 0.3359, 0.9948, 0.067], ["Se", 0.0031, 0.6614, 0.0011], ["Se", 0.0025, 0.6621, 0.1333], ["W", 0.1682, 0.161, 0.068], ["Se", 0.8362, 0.8287, 0.0008], ["Se", 0.8362, 0.829, 0.1329], ["W", 0.3363, 0.4963, 0.0686], ["Se", 0.0033, 0.1624, 0.0015], ["Se", 0.0005, 0.1616, 0.1328], ["W", 0.503, 0.829, 0.0675], ["Se", 0.1699, 0.4949, 0.0019], ["Se", 0.1685, 0.4954, 0.1336], ["W", 0.5037, 0.3286, 0.0682], ["Se", 0.1687, 0.9952, 0.0016], ["Se", 0.1689, 0.9934, 0.1326], ["W", 0.6707, 0.662, 0.067], ["Se", 0.3359, 0.329, 0.0042], ["Se", 0.336, 0.3284, 0.1338], ["W", 0.8351, 0.9949, 0.067], ["Se", 0.5024, 0.6615, 0.0019], ["Se", 0.5053, 0.6632, 0.1329], ["W", 0.6692, 0.1622, 0.0677], ["Se", 0.336, 0.8279, 0.0015], ["Se", 0.336, 0.8286, 0.133], ["W", 0.8361, 0.495, 0.0675], ["Se", 0.5028, 0.1624, 0.0017], ["Se", 0.5018, 0.1607, 0.1337], ["W", 0.0019, 0.8277, 0.0669], ["Se", 0.6692, 0.4942, 0.0014], ["Se", 0.6699, 0.4958, 0.1336], ["W", 0.0017, 0.3288, 0.0675], ["Se", 0.6686, 0.9955, 0.0015], ["Se", 0.6691, 0.9953, 0.1336], ["O", 0.9872, 0.5585, 0.6953], ["O", 0.2858, 0.3363, 0.4318], ["Al", 0.3808, 0.3703, 0.6642], ["O", 0.9932, 0.0876, 0.5222], ["O", 0.5828, 0.6314, 0.5893], ["O", 0.6984, 0.327, 0.4627], ["Ga", 0.0096, 0.9203, 0.6411], ["Al", 0.2107, 0.0804, 0.2792], ["Al", 0.0768, 0.5152, 0.4652], ["O", 0.7208, 0.3253, 0.3633], ["O", 0.6273, 0.8478, 0.7831], ["O", 0.9586, 0.7724, 0.6859], ["O", 0.3737, 0.1143, 0.8114], ["Al", 0.2263, 0.4746, 0.681], ["O", 0.2367, 0.5877, 0.4262], ["O", 0.1472, 0.6051, 0.8178], ["O", 0.8145, 0.1571, 0.3301], ["O", 0.6204, 0.105, 0.7956], ["O", 0.623, 0.1757, 0.2601], ["Al", 0.2226, 0.5744, 0.3553], ["O", 0.4469, 0.283, 0.6981], ["O", 0.3893, 0.0911, 0.6218], ["O", 0.7685, 0.6539, 0.5093], ["O", 0.3502, 0.9048, 0.541], ["Al", 0.4441, 0.0268, 0.7868], ["O", 0.2469, 0.8176, 0.6417], ["O", 0.7807, 0.0951, 0.7298], ["Ga", 0.7067, 0.514, 0.7985], ["Al", 0.4813, 0.5136, 0.8259], ["Al", 0.5195, 0.7004, 0.6457], ["Ga", 0.8482, 0.6376, 0.6375], ["O", 0.4518, 0.2374, 0.4045], ["O", 0.1582, 0.4711, 0.7416], ["Al", 0.749, 0.2589, 0.3039], ["Al", 0.6523, 0.1391, 0.6147], ["O", 0.7399, 0.5437, 0.4045], ["O", 0.3126, 0.1997, 0.898], ["O", 0.5606, 0.0851, 0.4579], ["O", 0.6784, 0.8067, 0.6808], ["Ga", 0.7364, 0.9679, 0.3281], ["O", 0.1907, 0.6427, 0.5194], ["O", 0.9636, 0.4184, 0.4093], ["Al", 0.428, 0.7763, 0.2826], ["O", 0.9721, 0.6344, 0.5874], ["O", 0.343, 0.8737, 0.2881], ["Al", 0.5034, 0.9425, 0.4176], ["Al", 0.4533, 0.2223, 0.5712], ["O", 0.4653, 0.8183, 0.4769], ["Ga", 0.1202, 0.0269, 0.5173], ["O", 0.5364, 0.4193, 0.3184], ["O", 0.3245, 0.1551, 0.5228], ["O", 0.6865, 0.5039, 0.6519], ["Ga", 0.6335, 0.5399, 0.4588], ["O", 0.6542, 0.6321, 0.8543], ["O", 0.0398, 0.1657, 0.759], ["Al", 0.4727, 0.4808, 0.556], ["O", 0.5883, 0.9189, 0.284], ["O", 0.2028, 0.3088, 0.669], ["Ga", 0.5501, 0.7129, 0.3827], ["O", 0.1119, 0.3399, 0.8458], ["O", 0.1072, 0.8998, 0.278], ["Al", 0.248, 0.0425, 0.8594], ["Ga", 0.0952, 0.6405, 0.6399], ["O", 0.3195, 0.3788, 0.7968], ["O", 0.1809, 0.5395, 0.6252], ["Al", 0.28, 0.6039, 0.567], ["Al", 0.5315, 0.8749, 0.5418], ["Ga", 0.0098, 0.5265, 0.7653], ["O", 0.6171, 0.5901, 0.7598], ["O", 0.1835, 0.0749, 0.4443], ["O", 0.4023, 0.62, 0.8108], ["Al", 0.3024, 0.7968, 0.4869], ["Al", 0.6292, 0.3638, 0.6902], ["Al", 0.4104, 0.884, 0.6753], ["Ga", 0.9399, 0.834, 0.3201], ["Ga", 0.7622, 0.002, 0.668], ["O", 0.4354, 0.745, 0.5924], ["O", 0.1722, 0.1533, 0.2278], ["O", 0.6258, 0.048, 0.5516], ["Al", 0.7305, 0.7469, 0.5563], ["O", 0.5222, 0.0572, 0.363], ["Al", 0.8231, 0.4452, 0.4204], ["Al", 0.702, 0.7634, 0.7484], ["Ga", 0.7373, 0.2394, 0.7424], ["O", 0.1551, 0.3965, 0.3438], ["O", 0.4055, 0.0064, 0.7182], ["Al", 0.42, 0.259, 0.3359], ["Al", 0.7128, 0.0212, 0.7919], ["O", 0.6188, 0.249, 0.5671], ["O", 0.1738, 0.0579, 0.6905], ["Ga", 0.9654, 0.3044, 0.3581], ["Al", 0.1735, 0.2668, 0.3771], ["O", 0.8589, 0.0829, 0.8307], ["O", 0.5086, 0.5984, 0.4405], ["O", 0.6248, 0.8973, 0.3917], ["Al", 0.5906, 0.2069, 0.4072], ["O", 0.1132, 0.3929, 0.4918], ["O", 0.5484, 0.3902, 0.8358], ["O", 0.1312, 0.9628, 0.5859], ["O", 0.3983, 0.674, 0.3408], ["O", 0.6996, 0.8785, 0.5433], ["Al", 0.9791, 0.2484, 0.8017], ["Ga", 0.9712, 0.0145, 0.8052], ["Al", 0.2313, 0.4884, 0.8061], ["O", 0.2377, 0.1939, 0.3353], ["O", 0.4043, 0.534, 0.669], ["Al", 0.4475, 0.7623, 0.7751], ["Ga", 0.1547, 0.9055, 0.4276], ["O", 0.6745, 0.2417, 0.6726], ["O", 0.2128, 0.8843, 0.8796], ["Ga", 0.9984, 0.2194, 0.4741], ["O", 0.1184, 0.0856, 0.8466], ["Al", 0.9754, 0.7648, 0.7556], ["O", 0.8639, 0.7896, 0.5982], ["O", 0.9156, 0.3985, 0.2953], ["O", 0.9491, 0.5645, 0.4731], ["O", 0.0606, 0.8406, 0.4931], ["Al", 0.941, 0.6762, 0.5186], ["O", 0.8775, 0.8497, 0.7723], ["O", 0.4237, 0.3476, 0.6002], ["O", 0.1371, 0.835, 0.7764], ["O", 0.3463, 0.5134, 0.5351], ["O", 0.8906, 0.958, 0.3154], ["Ga", 0.3136, 0.4959, 0.4618], ["Al", 0.2702, 0.9369, 0.5908], ["O", 0.009, 0.1898, 0.4037], ["O", 0.3833, 0.8565, 0.8055], ["O", 0.9446, 0.0308, 0.6619], ["Al", 0.4884, 0.0429, 0.2934], ["Al", 0.0901, 0.1516, 0.6963], ["O", 0.3623, 0.6625, 0.2308], ["O", 0.687, 0.3713, 0.7543], ["Al", 0.3512, 0.2335, 0.4587], ["Al", 0.6825, 0.5574, 0.3387], ["Al", 0.6743, 0.1933, 0.5064], ["O", 0.4175, 0.7497, 0.7056], ["O", 0.1383, 0.6443, 0.3249], ["O", 0.0663, 0.8223, 0.3681], ["O", 0.8928, 0.6068, 0.7892], ["O", 0.503, 0.4031, 0.5005], ["Ga", 0.8207, 0.0655, 0.5505], ["Al", 0.1755, 0.8076, 0.3144], ["Al", 0.3438, 0.1044, 0.6894], ["O", 0.6758, 0.7047, 0.3434], ["O", 0.5745, 0.9761, 0.6492], ["Al", 0.2382, 0.2825, 0.8551], ["O", 0.8172, 0.1387, 0.6159], ["O", 0.8445, 0.6423, 0.3028], ["O", 0.8344, 0.1909, 0.4998], ["O", 0.9017, 0.3388, 0.7798], ["O", 0.365, 0.4492, 0.887], ["O", 0.3799, 0.1211, 0.2917], ["Al", 0.206, 0.7827, 0.8267], ["O", 0.2981, 0.871, 0.4267], ["H", 0.0793, 0.112, 0.2173], ["H", 0.3654, 0.5806, 0.235], ["H", 0.9772, 0.4209, 0.2661], ["H", 0.9011, 0.601, 0.3014], ["H", 0.3853, 0.4721, 0.9238], ["H", 0.4093, 0.2576, 0.9007], ["H", 0.4998, 0.3009, 0.819], ["H", 0.6658, 0.6242, 0.8917]]}, "structure_after_r2scan": {"lattice_angstrom": [[11.424, 0.0, 0.0], [-5.712, 9.894, 0.0], [0.0, 0.0, 25.236]], "sites_fractional": [["W", 0.1805, 0.6719, 0.0677], ["Se", 0.8463, 0.3385, 0.001], ["Se", 0.8465, 0.338, 0.1335], ["W", 0.3468, 0.0048, 0.0671], ["Se", 0.014, 0.6716, 0.0012], ["Se", 0.0137, 0.6717, 0.134], ["W", 0.1791, 0.1705, 0.0684], ["Se", 0.8472, 0.838, 0.001], ["Se", 0.8473, 0.8392, 0.1336], ["W", 0.3469, 0.5064, 0.0689], ["Se", 0.0143, 0.1718, 0.0009], ["Se", 0.0111, 0.1717, 0.1328], ["W", 0.5137, 0.8389, 0.0677], ["Se", 0.1814, 0.5058, 0.0014], ["Se", 0.1776, 0.5039, 0.1339], ["W", 0.5146, 0.3387, 0.0685], ["Se", 0.1792, 0.0048, 0.0017], ["Se", 0.1807, 0.0039, 0.1337], ["W", 0.6811, 0.6717, 0.0675], ["Se", 0.3469, 0.3392, 0.0045], ["Se", 0.3466, 0.3379, 0.1348], ["W", 0.8458, 0.0048, 0.0669], ["Se", 0.5135, 0.6716, 0.0018], ["Se", 0.5163, 0.6735, 0.1338], ["W", 0.6797, 0.1714, 0.0674], ["Se", 0.3469, 0.838, 0.0011], ["Se", 0.3472, 0.8391, 0.1338], ["W", 0.8471, 0.5053, 0.0675], ["Se", 0.5133, 0.1725, 0.0013], ["Se", 0.5132, 0.1706, 0.134], ["W", 0.0137, 0.8379, 0.0675], ["Se", 0.6799, 0.5044, 0.0014], ["Se", 0.6814, 0.5058, 0.1342], ["W", 0.013, 0.3386, 0.0668], ["Se", 0.6793, 0.0049, 0.0009], ["Se", 0.6804, 0.0056, 0.1339], ["O", 0.9839, 0.5547, 0.694], ["O", 0.2828, 0.335, 0.4322], ["Al", 0.3802, 0.3693, 0.6644], ["O", 0.995, 0.0902, 0.5225], ["O", 0.5809, 0.6301, 0.5885], ["O", 0.6967, 0.3226, 0.4629], ["Ga", 0.003, 0.9172, 0.6426], ["Al", 0.2019, 0.0792, 0.2791], ["Al", 0.0775, 0.5152, 0.4641], ["O", 0.7194, 0.3203, 0.3631], ["O", 0.6254, 0.8453, 0.7823], ["O", 0.9547, 0.7698, 0.6872], ["O", 0.369, 0.1116, 0.8106], ["Al", 0.2251, 0.473, 0.6803], ["O", 0.2344, 0.5817, 0.4243], ["O", 0.145, 0.6015, 0.8176], ["O", 0.8119, 0.1509, 0.3308], ["O", 0.6176, 0.1032, 0.7962], ["O", 0.6176, 0.1672, 0.2604], ["Al", 0.2214, 0.5708, 0.3533], ["O", 0.4452, 0.2815, 0.6985], ["O", 0.3813, 0.0884, 0.6238], ["O", 0.7689, 0.6503, 0.5094], ["O", 0.3317, 0.9154, 0.5385], ["Al", 0.4414, 0.024, 0.7879], ["O", 0.244, 0.8153, 0.6421], ["O", 0.7774, 0.0924, 0.7306], ["Ga", 0.7035, 0.5109, 0.7975], ["Al", 0.4766, 0.509, 0.8261], ["Al", 0.5176, 0.6997, 0.6456], ["Ga", 0.8488, 0.6341, 0.6386], ["O", 0.4495, 0.2364, 0.4046], ["O", 0.1563, 0.4701, 0.7406], ["Al", 0.7448, 0.2501, 0.3035], ["Al", 0.6468, 0.1323, 0.6143], ["O", 0.7394, 0.5401, 0.4045], ["O", 0.31, 0.1991, 0.8982], ["O", 0.5573, 0.0811, 0.4569], ["O", 0.6763, 0.8053, 0.6806], ["Ga", 0.7385, 0.9622, 0.3278], ["O", 0.193, 0.6449, 0.5183], ["O", 0.9619, 0.4153, 0.4089], ["Al", 0.4315, 0.7745, 0.281], ["O", 0.9731, 0.6352, 0.5871], ["O", 0.3461, 0.873, 0.2885], ["Al", 0.4976, 0.9391, 0.416], ["Al", 0.4465, 0.2161, 0.5722], ["O", 0.4616, 0.8174, 0.4785], ["Ga", 0.119, 0.0258, 0.5174], ["O", 0.5335, 0.4194, 0.3198], ["O", 0.3181, 0.1602, 0.5241], ["O", 0.6859, 0.4986, 0.6499], ["Ga", 0.6332, 0.5391, 0.4581], ["O", 0.6513, 0.6294, 0.8519], ["O", 0.0362, 0.1639, 0.7598], ["Al", 0.4721, 0.4781, 0.5554], ["O", 0.5972, 0.9018, 0.282], ["O", 0.2019, 0.3068, 0.6694], ["Ga", 0.5485, 0.712, 0.3816], ["O", 0.1097, 0.339, 0.8455], ["O", 0.108, 0.8976, 0.2774], ["Al", 0.2467, 0.0426, 0.8604], ["Ga", 0.0944, 0.6371, 0.6392], ["O", 0.316, 0.3746, 0.7966], ["O", 0.1819, 0.5386, 0.6241], ["Al", 0.2797, 0.6029, 0.5655], ["Al", 0.5423, 0.8676, 0.5402], ["Ga", 0.0081, 0.5251, 0.7646], ["O", 0.6176, 0.5874, 0.7568], ["O", 0.1832, 0.0729, 0.4442], ["O", 0.4002, 0.6162, 0.8093], ["Al", 0.3023, 0.8039, 0.4887], ["Al", 0.6272, 0.3601, 0.6892], ["Al", 0.4072, 0.8823, 0.6756], ["Ga", 0.9417, 0.8306, 0.3195], ["Ga", 0.7589, 0.0004, 0.6688], ["O", 0.436, 0.7452, 0.5908], ["O", 0.1533, 0.1516, 0.2312], ["O", 0.6197, 0.039, 0.5514], ["Al", 0.7314, 0.742, 0.5566], ["O", 0.5165, 0.0558, 0.3621], ["Al", 0.8215, 0.441, 0.4205], ["Al", 0.7011, 0.7613, 0.7482], ["Ga", 0.7348, 0.2367, 0.7424], ["O", 0.1522, 0.3924, 0.3429], ["O", 0.404, 0.0044, 0.7189], ["Al", 0.4148, 0.2593, 0.3363], ["Al", 0.709, 0.0183, 0.7929], ["O", 0.6105, 0.2391, 0.5668], ["O", 0.1695, 0.0543, 0.693], ["Ga", 0.9625, 0.3022, 0.3571], ["Al", 0.169, 0.2641, 0.3779], ["O", 0.8559, 0.0809, 0.8311], ["O", 0.5087, 0.5986, 0.4402], ["O", 0.6205, 0.8952, 0.392], ["Al", 0.588, 0.2047, 0.407], ["O", 0.1104, 0.3934, 0.4932], ["O", 0.5454, 0.3879, 0.8345], ["O", 0.1232, 0.963, 0.5873], ["O", 0.3972, 0.6705, 0.3398], ["O", 0.7066, 0.8767, 0.5418], ["Al", 0.9753, 0.2464, 0.8027], ["Ga", 0.9688, 0.0133, 0.8064], ["Al", 0.2282, 0.486, 0.8055], ["O", 0.2332, 0.1908, 0.3368], ["O", 0.4029, 0.5329, 0.6681], ["Al", 0.4456, 0.7596, 0.7746], ["Ga", 0.1538, 0.9035, 0.4275], ["O", 0.6712, 0.2368, 0.672], ["O", 0.211, 0.883, 0.8782], ["Ga", 0.9962, 0.2211, 0.4745], ["O", 0.1167, 0.085, 0.8468], ["Al", 0.9733, 0.7627, 0.7565], ["O", 0.8599, 0.7854, 0.6002], ["O", 0.912, 0.3896, 0.2938], ["O", 0.9487, 0.5617, 0.4729], ["O", 0.0563, 0.8389, 0.4926], ["Al", 0.9414, 0.674, 0.5181], ["O", 0.8761, 0.8485, 0.7729], ["O", 0.4241, 0.3471, 0.6006], ["O", 0.1359, 0.8269, 0.7746], ["O", 0.3466, 0.5123, 0.5343], ["O", 0.8967, 0.9579, 0.3187], ["Ga", 0.3146, 0.4969, 0.4609], ["Al", 0.2599, 0.935, 0.593], ["O", 0.0055, 0.1884, 0.4046], ["O", 0.3822, 0.8535, 0.8057], ["O", 0.9418, 0.0308, 0.6631], ["Al", 0.4772, 0.046, 0.2932], ["Al", 0.0884, 0.1503, 0.6975], ["O", 0.3507, 0.6588, 0.231], ["O", 0.6854, 0.369, 0.7533], ["Al", 0.349, 0.2332, 0.4589], ["Al", 0.6824, 0.5564, 0.3388], ["Al", 0.669, 0.1862, 0.5062], ["O", 0.4147, 0.7473, 0.7051], ["O", 0.136, 0.6413, 0.3241], ["O", 0.0678, 0.8199, 0.3678], ["O", 0.8901, 0.6035, 0.7887], ["O", 0.5025, 0.4023, 0.4996], ["Ga", 0.8247, 0.0651, 0.5511], ["Al", 0.176, 0.8049, 0.3132], ["Al", 0.34, 0.1024, 0.6922], ["O", 0.6791, 0.7051, 0.3453], ["O", 0.5714, 0.9727, 0.6501], ["Al", 0.2353, 0.2813, 0.8559], ["O", 0.8125, 0.1343, 0.6159], ["O", 0.8435, 0.6394, 0.3026], ["O", 0.8308, 0.1874, 0.5009], ["O", 0.8998, 0.3373, 0.7794], ["O", 0.3631, 0.4488, 0.8866], ["O", 0.3736, 0.1238, 0.2903], ["Al", 0.2043, 0.7792, 0.8265], ["O", 0.2972, 0.8672, 0.4258], ["H", 0.0601, 0.1282, 0.2307], ["H", 0.3581, 0.5787, 0.2307], ["H", 0.9708, 0.4137, 0.2636], ["H", 0.8983, 0.5966, 0.2991], ["H", 0.3852, 0.4712, 0.9234], ["H", 0.4051, 0.2565, 0.9052], ["H", 0.4953, 0.2971, 0.8189], ["H", 0.6658, 0.6273, 0.8894]]}, "definitions": "The barrier for holes is the channel's valence edge less the insulator's, and that for electrons is the insulator's conduction edge less the channel's. By our own rule, the glass's valence edge passes over one filled level for every 20 anions, which in oxides usually puts it 0.2 to 0.7 eV under the highest, and with nitrogen can put it further. Its conduction edge passes over up to as many empty levels that are spread over fewer than ten atoms.", "run_times": ["r²SCAN and HSE06 on the channel in our DFT code, 2 runs (3 to 12 atoms): 24 to 45 s each on 16 vCPUs (AMD EPYC, Intel Xeon).", "melt, quench and vibrations of the glass with PET-MAD, 6 runs (125 atoms): 1,809 to 3,033 s each on 4 vCPUs (AMD EPYC, Intel Xeon).", "r²SCAN relaxation of the glass in our DFT code, 6 runs (125 atoms): 130 to 569 s each on 16 vCPUs (AMD EPYC).", "levels of the glass in our DFT code, once with HSE06 and twice with dielectric-dependent PBE0, 6 runs (125 atoms): 205 to 572 s each on 16 vCPUs (AMD EPYC, Intel Xeon).", "melt and quench of the film with PET-MAD, 16 runs (162 atoms): 1,930 to 3,237 s each on 4 vCPUs (AMD EPYC).", "relaxation of the sheet on the film with PET-MAD and D3, 16 runs (198 atoms): 364 to 980 s each on 4 vCPUs (AMD EPYC).", "r²SCAN+rVV10 relaxation of the stack in our DFT code, 16 runs (198 atoms): 70 to 210 s each on 16 vCPUs (AMD EPYC, Intel Xeon)."]}